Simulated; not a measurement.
{"material": "amorphous Ti₀.₉B₀.₁O₁.₁₉N₀.₅₁ on GaN", "family": "amorphous insulators on GaN and silicon carbide", "design": {"channel": "GaN", "host": "Ti", "guest": "B", "share": 0.1, "nitrogen": 0.3}, "what": "one periodic stack of amorphous Ti₀.₉B₀.₁O₁.₁₉N₀.₅₁ and GaN(0001), with two interfaces", "formula": "Ga120Ti39B4H18N144O57", "method": "Quenched from the melt with the learned potential PET-MAD, and partly relaxed in r²SCAN with the channel's inner planes held. The barriers use this stack's line-up, HSE06 edges for the channel, and dielectric-dependent PBE0 edges for the vibrating glass. The channel is two mirrored halves, whose backs are capped with hydrogen and face each other across a gap.", "check_against_measurements": {"summary": "Barriers for holes were compared with 18 photoemission values from three groups, mostly of simple oxides on GaN. A change of insulator within one group's values was 0.63 eV off, against 1.03 eV for predicting no change, but among the metal oxides alone it was hardly better than predicting no change. Barriers for electrons failed the same check (1.6 eV off, no better than no change), and oxynitrides, the interface's own dipole and the other properties are unchecked.", "properties": {"barrier for holes": {"bar": "missed, with an error in a change of 0.63 eV, where 0.5 was allowed and predicting no change gives 1.03", "least_change_taken_as_resolved": "0.65 eV"}}, "failed": {"barrier for electrons": "an error in a change of 1.63 eV, against a bar of 0.50 and 1.60 for predicting no change"}}, "known_limit": "Against 12 measured cases on GaN and SiC, ten of this method's conduction edges were within about 0.8 eV, as often high as low. MgO's was about 3 eV too low, and that of an oxide of Al and Ti 1.5 eV too high. So a change in the barrier for electrons between insulators was no better than predicting none.", "caveats": ["By our own rule, a cell is partly crystallised if its cations' strongest Bragg peak is over half a perfect crystal's. Glassy ones have 0.15 to 0.4 of it, and some lie between.", "The hybrid's gaps of these glasses can miss those of real films by about 2 eV either way. Silica's is 9.9 eV against a measured 8.9 (Afanas'ev and Stesmans, 2000), and MgO's barriers on GaN are 2.3 eV for holes and 0.1 for electrons, against a measured 1.2 and 2.8 (Supardan and colleagues, 2019)."], "against_photoemission": "This very pair wasn't compared. In the check's TiO₂ on GaN, the insulator's conduction edge over the channel's valence edge is 0.53 eV above one group's measured value, and the barrier for holes is 0.34 eV above one group's measured value. Nitrogen moves the valence edge, and this design may miss by another amount.", "quench_ps": 13.8, "partly_crystallised": false, "strongest_bragg_peak_of_the_cations": 0.193, "barriers_ev": {"electrons": 0.324, "holes": -0.184}, "r2scan_gap_at_one_k_point_ev": 1.42, "largest_force_left_ev_angstrom": 0.083, "structure_from_learned_potential": {"lattice_angstrom": [[9.567, 5.524, 0.0], [-9.567, 5.524, 0.0], [0.0, 0.0, 46.219]], "sites_fractional": [["Ga", 0.9956, 0.5035, 0.6038], ["Ga", 0.1588, 0.831, 0.607], ["Ga", 0.996, 0.9999, 0.607], ["Ga", 0.1631, 0.3312, 0.6069], ["Ga", 0.3292, 0.67, 0.6073], ["Ga", 0.329, 0.1664, 0.603], ["Ga", 0.4984, 0.5019, 0.6047], ["Ga", 0.6609, 0.833, 0.6071], ["Ga", 0.4945, 0.9998, 0.6077], ["Ga", 0.6659, 0.3362, 0.6065], ["Ga", 0.8272, 0.6662, 0.6056], ["Ga", 0.8373, 0.1746, 0.6116], ["N", 0.165, 0.6682, 0.5921], ["N", 0.3281, 0.9971, 0.593], ["N", 0.1608, 0.1657, 0.5921], ["N", 0.3294, 0.5017, 0.5942], ["N", 0.4949, 0.8349, 0.593], ["N", 0.4999, 0.3348, 0.5919], ["N", 0.6615, 0.6692, 0.5921], ["N", 0.8287, 0.0044, 0.5953], ["N", 0.6662, 0.1669, 0.5954], ["N", 0.8279, 0.501, 0.5914], ["N", 0.9946, 0.8335, 0.592], ["N", 0.9992, 0.3352, 0.5933], ["Ga", 0.1671, 0.6674, 0.5504], ["Ga", 0.3327, 0.9985, 0.5507], ["Ga", 0.1651, 0.1662, 0.5502], ["Ga", 0.3324, 0.5004, 0.5511], ["Ga", 0.4993, 0.8335, 0.551], ["Ga", 0.501, 0.3339, 0.55], ["Ga", 0.6665, 0.6676, 0.5503], ["Ga", 0.8326, 0.0011, 0.5519], ["Ga", 0.6673, 0.1664, 0.5519], ["Ga", 0.8324, 0.5003, 0.5499], ["Ga", 0.9997, 0.8335, 0.5505], ["Ga", 0.9994, 0.3326, 0.551], ["N", 0.0, 0.5, 0.537], ["N", 0.1667, 0.8333, 0.537], ["N", 0.0, 0.0, 0.537], ["N", 0.1667, 0.3333, 0.537], ["N", 0.3333, 0.6667, 0.537], ["N", 0.3333, 0.1667, 0.537], ["N", 0.5, 0.5, 0.537], ["N", 0.6667, 0.8333, 0.537], ["N", 0.5, 0.0, 0.537], ["N", 0.6667, 0.3333, 0.537], ["N", 0.8333, 0.6667, 0.537], ["N", 0.8333, 0.1667, 0.537], ["Ga", 0.0, 0.5, 0.4947], ["Ga", 0.1667, 0.8333, 0.4947], ["Ga", 0.0, 0.0, 0.4947], ["Ga", 0.1667, 0.3333, 0.4947], ["Ga", 0.3333, 0.6667, 0.4947], ["Ga", 0.3333, 0.1667, 0.4947], ["Ga", 0.5, 0.5, 0.4947], ["Ga", 0.6667, 0.8333, 0.4947], ["Ga", 0.5, 0.0, 0.4947], ["Ga", 0.6667, 0.3333, 0.4947], ["Ga", 0.8333, 0.6667, 0.4947], ["Ga", 0.8333, 0.1667, 0.4947], ["N", 0.1667, 0.6667, 0.4808], ["N", 0.3333, 1.0, 0.4808], ["N", 0.1667, 0.1667, 0.4808], ["N", 0.3333, 0.5, 0.4808], ["N", 0.5, 0.8333, 0.4808], ["N", 0.5, 0.3333, 0.4808], ["N", 0.6667, 0.6667, 0.4808], ["N", 0.8333, 1.0, 0.4808], ["N", 0.6667, 0.1667, 0.4808], ["N", 0.8333, 0.5, 0.4808], ["N", 0.0, 0.8333, 0.4808], ["N", 1.0, 0.3333, 0.4808], ["Ga", 0.1667, 0.6667, 0.4385], ["Ga", 0.3333, 1.0, 0.4385], ["Ga", 0.1667, 0.1667, 0.4385], ["Ga", 0.3333, 0.5, 0.4385], ["Ga", 0.5, 0.8333, 0.4385], ["Ga", 0.5, 0.3333, 0.4385], ["Ga", 0.6667, 0.6667, 0.4385], ["Ga", 0.8333, 1.0, 0.4385], ["Ga", 0.6667, 0.1667, 0.4385], ["Ga", 0.8333, 0.5, 0.4385], ["Ga", 0.0, 0.8333, 0.4385], ["Ga", 1.0, 0.3333, 0.4385], ["N", 0.0, 0.5, 0.4246], ["N", 0.1667, 0.8333, 0.4246], ["N", 0.0, 0.0, 0.4246], ["N", 0.1667, 0.3333, 0.4246], ["N", 0.3333, 0.6667, 0.4246], ["N", 0.3333, 0.1667, 0.4246], ["N", 0.5, 0.5, 0.4246], ["N", 0.6667, 0.8333, 0.4246], ["N", 0.5, 0.0, 0.4246], ["N", 0.6667, 0.3333, 0.4246], ["N", 0.8333, 0.6667, 0.4246], ["N", 0.8333, 0.1667, 0.4246], ["Ga", 0.0, 0.5, 0.3823], ["Ga", 0.1667, 0.8333, 0.3823], ["Ga", 0.0, 0.0, 0.3823], ["Ga", 0.1667, 0.3333, 0.3823], ["Ga", 0.3333, 0.6667, 0.3823], ["Ga", 0.3333, 0.1667, 0.3823], ["Ga", 0.5, 0.5, 0.3823], ["Ga", 0.6667, 0.8333, 0.3823], ["Ga", 0.5, 0.0, 0.3823], ["Ga", 0.6667, 0.3333, 0.3823], ["Ga", 0.8333, 0.6667, 0.3823], ["Ga", 0.8333, 0.1667, 0.3823], ["N", 0.1667, 0.6667, 0.3684], ["N", 0.3333, 1.0, 0.3684], ["N", 0.1667, 0.1667, 0.3684], ["N", 0.3333, 0.5, 0.3684], ["N", 0.5, 0.8333, 0.3684], ["N", 0.5, 0.3333, 0.3684], ["N", 0.6667, 0.6667, 0.3684], ["N", 0.8333, 1.0, 0.3684], ["N", 0.6667, 0.1667, 0.3684], ["N", 0.8333, 0.5, 0.3684], ["N", 0.0, 0.8333, 0.3684], ["N", 1.0, 0.3333, 0.3684], ["H", 0.3333, 1.0, 0.3464], ["H", 0.1667, 0.1667, 0.3464], ["H", 0.3333, 0.5, 0.3464], ["H", 0.5, 0.8333, 0.3464], ["H", 0.6667, 0.6667, 0.3464], ["H", 0.6667, 0.1667, 0.3464], ["H", 0.8333, 0.5, 0.3464], ["H", 0.0, 0.8333, 0.3464], ["H", 1.0, 0.3333, 0.3464], ["Ga", 0.9966, 0.4961, 0.008], ["Ga", 0.1829, 0.8295, 0.9976], ["Ga", 0.0049, 0.9984, 0.9989], ["Ga", 0.1696, 0.3404, 0.9988], ["Ga", 0.3307, 0.6859, 0.9973], ["Ga", 0.3371, 0.1699, 0.0072], ["Ga", 0.5034, 0.5061, 0.9996], ["Ga", 0.671, 0.8354, 0.0015], ["Ga", 0.5069, 0.0061, 0.9981], ["Ga", 0.6671, 0.3325, 0.9996], ["Ga", 0.8393, 0.6697, 0.999], ["Ga", 0.8341, 0.1692, 0.9985], ["N", 0.1611, 0.6603, 0.0165], ["N", 0.3383, 0.0039, 0.014], ["N", 0.1687, 0.1708, 0.0127], ["N", 0.3359, 0.5119, 0.0108], ["N", 0.5058, 0.8382, 0.0136], ["N", 0.5023, 0.3377, 0.0147], ["N", 0.6718, 0.6689, 0.0145], ["N", 0.8406, 0.0046, 0.0131], ["N", 0.6708, 0.1704, 0.0154], ["N", 0.8316, 0.5006, 0.0145], ["N", 0.0127, 0.8339, 0.0124], ["N", 0.0015, 0.3315, 0.0149], ["Ga", 0.1676, 0.6674, 0.0577], ["Ga", 0.3342, 0.9986, 0.0566], ["Ga", 0.1651, 0.1668, 0.0564], ["Ga", 0.3339, 0.5028, 0.0547], ["Ga", 0.5007, 0.8341, 0.0557], ["Ga", 0.5022, 0.3354, 0.0571], ["Ga", 0.6675, 0.6671, 0.0562], ["Ga", 0.8342, 0.0011, 0.0557], ["Ga", 0.6671, 0.1668, 0.0562], ["Ga", 0.8315, 0.5002, 0.057], ["Ga", 0.0022, 0.8329, 0.0551], ["Ga", 0.9995, 0.3311, 0.0571], ["N", 0.0, 0.5, 0.07], ["N", 0.1667, 0.8333, 0.07], ["N", 0.0, 0.0, 0.07], ["N", 0.1667, 0.3333, 0.07], ["N", 0.3333, 0.6667, 0.07], ["N", 0.3333, 0.1667, 0.07], ["N", 0.5, 0.5, 0.07], ["N", 0.6667, 0.8333, 0.07], ["N", 0.5, 0.0, 0.07], ["N", 0.6667, 0.3333, 0.07], ["N", 0.8333, 0.6667, 0.07], ["N", 0.8333, 0.1667, 0.07], ["Ga", 0.0, 0.5, 0.1124], ["Ga", 0.1667, 0.8333, 0.1124], ["Ga", 0.0, 0.0, 0.1124], ["Ga", 0.1667, 0.3333, 0.1124], ["Ga", 0.3333, 0.6667, 0.1124], ["Ga", 0.3333, 0.1667, 0.1124], ["Ga", 0.5, 0.5, 0.1124], ["Ga", 0.6667, 0.8333, 0.1124], ["Ga", 0.5, 0.0, 0.1124], ["Ga", 0.6667, 0.3333, 0.1124], ["Ga", 0.8333, 0.6667, 0.1124], ["Ga", 0.8333, 0.1667, 0.1124], ["N", 0.1667, 0.6667, 0.1262], ["N", 0.3333, 1.0, 0.1262], ["N", 0.1667, 0.1667, 0.1262], ["N", 0.3333, 0.5, 0.1262], ["N", 0.5, 0.8333, 0.1262], ["N", 0.5, 0.3333, 0.1262], ["N", 0.6667, 0.6667, 0.1262], ["N", 0.8333, 1.0, 0.1262], ["N", 0.6667, 0.1667, 0.1262], ["N", 0.8333, 0.5, 0.1262], ["N", 0.0, 0.8333, 0.1262], ["N", 1.0, 0.3333, 0.1262], ["Ga", 0.1667, 0.6667, 0.1686], ["Ga", 0.3333, 1.0, 0.1686], ["Ga", 0.1667, 0.1667, 0.1686], ["Ga", 0.3333, 0.5, 0.1686], ["Ga", 0.5, 0.8333, 0.1686], ["Ga", 0.5, 0.3333, 0.1686], ["Ga", 0.6667, 0.6667, 0.1686], ["Ga", 0.8333, 1.0, 0.1686], ["Ga", 0.6667, 0.1667, 0.1686], ["Ga", 0.8333, 0.5, 0.1686], ["Ga", 0.0, 0.8333, 0.1686], ["Ga", 1.0, 0.3333, 0.1686], ["N", 0.0, 0.5, 0.1824], ["N", 0.1667, 0.8333, 0.1824], ["N", 0.0, 0.0, 0.1824], ["N", 0.1667, 0.3333, 0.1824], ["N", 0.3333, 0.6667, 0.1824], ["N", 0.3333, 0.1667, 0.1824], ["N", 0.5, 0.5, 0.1824], ["N", 0.6667, 0.8333, 0.1824], ["N", 0.5, 0.0, 0.1824], ["N", 0.6667, 0.3333, 0.1824], ["N", 0.8333, 0.6667, 0.1824], ["N", 0.8333, 0.1667, 0.1824], ["Ga", 0.0, 0.5, 0.2248], ["Ga", 0.1667, 0.8333, 0.2248], ["Ga", 0.0, 0.0, 0.2248], ["Ga", 0.1667, 0.3333, 0.2248], ["Ga", 0.3333, 0.6667, 0.2248], ["Ga", 0.3333, 0.1667, 0.2248], ["Ga", 0.5, 0.5, 0.2248], ["Ga", 0.6667, 0.8333, 0.2248], ["Ga", 0.5, 0.0, 0.2248], ["Ga", 0.6667, 0.3333, 0.2248], ["Ga", 0.8333, 0.6667, 0.2248], ["Ga", 0.8333, 0.1667, 0.2248], ["N", 0.1667, 0.6667, 0.2386], ["N", 0.3333, 1.0, 0.2386], ["N", 0.1667, 0.1667, 0.2386], ["N", 0.3333, 0.5, 0.2386], ["N", 0.5, 0.8333, 0.2386], ["N", 0.5, 0.3333, 0.2386], ["N", 0.6667, 0.6667, 0.2386], ["N", 0.8333, 1.0, 0.2386], ["N", 0.6667, 0.1667, 0.2386], ["N", 0.8333, 0.5, 0.2386], ["N", 0.0, 0.8333, 0.2386], ["N", 1.0, 0.3333, 0.2386], ["H", 0.3333, 1.0, 0.2607], ["H", 0.1667, 0.1667, 0.2607], ["H", 0.3333, 0.5, 0.2607], ["H", 0.5, 0.8333, 0.2607], ["H", 0.6667, 0.6667, 0.2607], ["H", 0.6667, 0.1667, 0.2607], ["H", 0.8333, 0.5, 0.2607], ["H", 0.0, 0.8333, 0.2607], ["H", 1.0, 0.3333, 0.2607], ["O", 0.8628, 0.6418, 0.7629], ["O", 0.9713, 0.1888, 0.7128], ["Ti", 0.5854, 0.7991, 0.883], ["O", 0.256, 0.8935, 0.8487], ["N", 0.7985, 0.6675, 0.646], ["Ti", 0.9478, 0.0533, 0.7399], ["Ti", 0.842, 0.2563, 0.7371], ["O", 0.6544, 0.9659, 0.8645], ["N", 0.117, 0.7952, 0.6471], ["O", 0.1072, 0.0406, 0.7343], ["Ti", 0.0596, 0.1811, 0.8681], ["N", 0.6539, 0.9806, 0.6946], ["O", 0.236, 0.8911, 0.7456], ["N", 0.7521, 0.2481, 0.7032], ["Ti", 0.9943, 0.2916, 0.9362], ["Ti", 0.4055, 0.6208, 0.78], ["B", 0.5854, 0.3207, 0.8281], ["Ti", 0.8477, 0.3731, 0.668], ["O", 0.702, 0.8336, 0.9618], ["O", 0.3927, 0.4984, 0.7512], ["O", 0.1711, 0.3052, 0.647], ["O", 0.5228, 0.4841, 0.9611], ["O", 0.4886, 0.9223, 0.7503], ["O", 0.0008, 0.9683, 0.9593], ["O", 0.8672, 0.5191, 0.8736], ["O", 0.6184, 0.3918, 0.8019], ["Ti", 0.0458, 0.2922, 0.6768], ["N", 0.2103, 0.3433, 0.8517], ["Ti", 0.2902, 0.8533, 0.8112], ["N", 0.1458, 0.7557, 0.8955], ["O", 0.5612, 0.7584, 0.7683], ["N", 0.6262, 0.6046, 0.7024], ["Ti", 0.6334, 0.8726, 0.7292], ["N", 0.446, 0.732, 0.7083], ["Ti", 0.1449, 0.6589, 0.6649], ["O", 0.9873, 0.9767, 0.6466], ["Ti", 0.3581, 0.3323, 0.6658], ["O", 0.6679, 0.5308, 0.9054], ["O", 0.4958, 0.4812, 0.6453], ["Ti", 0.9669, 0.8178, 0.6611], ["O", 0.6067, 0.8106, 0.6458], ["Ti", 0.7821, 0.627, 0.7226], ["O", 0.4047, 0.521, 0.8149], ["Ti", 0.2752, 0.5578, 0.8427], ["Ti", 0.6684, 0.5182, 0.6681], ["Ti", 0.8696, 0.826, 0.9394], ["N", 0.6738, 0.2335, 0.761], ["O", 0.6586, 0.4441, 0.7407], ["N", 0.2958, 0.7992, 0.9689], ["N", 0.6762, 0.2728, 0.8399], ["O", 0.5305, 0.9956, 0.8126], ["Ti", 0.0846, 0.8757, 0.8719], ["N", 0.3873, 0.6956, 0.8691], ["O", 0.7804, 0.1125, 0.802], ["Ti", 0.2374, 0.0814, 0.7728], ["Ti", 0.8729, 0.4028, 0.8423], ["N", 0.5127, 0.799, 0.9246], ["O", 0.1951, 0.7499, 0.7012], ["O", 0.2476, 0.636, 0.7576], ["O", 0.9996, 0.1996, 0.9028], ["Ti", 0.9756, 0.2094, 0.8097], ["O", 0.0989, 0.5286, 0.8568], ["O", 0.7886, 0.784, 0.8019], ["O", 0.8078, 0.5215, 0.6937], ["O", 0.6899, 0.3597, 0.6471], ["Ti", 0.7877, 0.6483, 0.8789], ["Ti", 0.3209, 0.8279, 0.8792], ["B", 0.64, 0.1013, 0.6997], ["Ti", 0.1401, 0.9054, 0.7158], ["O", 0.3102, 0.6885, 0.6483], ["N", 0.9474, 0.7851, 0.8433], ["O", 0.2902, 0.4103, 0.6939], ["N", 0.886, 0.2388, 0.6517], ["O", 0.3274, 0.0191, 0.7945], ["N", 0.6841, 0.7235, 0.8621], ["Ti", 0.3195, 0.7843, 0.7326], ["Ti", 0.8248, 0.857, 0.8358], ["O", 0.2448, 0.2176, 0.7968], ["O", 0.1003, 0.4181, 0.8022], ["N", 0.1132, 0.7274, 0.7979], ["N", 0.8254, 0.6595, 0.9581], ["N", 0.9007, 0.2511, 0.846], ["O", 0.3855, 0.1919, 0.7472], ["Ti", 0.7502, 0.4293, 0.7737], ["O", 0.9405, 0.4368, 0.7535], ["N", 0.6765, 0.327, 0.958], ["O", 0.1212, 0.0526, 0.8757], ["O", 0.3255, 0.6948, 0.8111], ["Ti", 0.4327, 0.9043, 0.9397], ["N", 0.5035, 0.0835, 0.7043], ["Ti", 0.4124, 0.1047, 0.6724], ["O", 0.9828, 0.5228, 0.6432], ["Ti", 0.3387, 0.3374, 0.8259], ["O", 0.3427, 0.1824, 0.6424], ["O", 0.0236, 0.4606, 0.922], ["O", 0.4751, 0.991, 0.6487], ["Ti", 0.5374, 0.2527, 0.7265], ["O", 0.7551, 0.0571, 0.7482], ["O", 0.1346, 0.3263, 0.9601], ["Ti", 0.9545, 0.7627, 0.7953], ["Ti", 0.6176, 0.0542, 0.7763], ["O", 0.9607, 0.0618, 0.8338], ["O", 0.4106, 0.969, 0.9034], ["O", 0.8915, 0.4801, 0.8054], ["Ti", 0.4354, 0.5513, 0.7141], ["O", 0.8017, 0.8686, 0.7321], ["N", 0.5644, 0.0627, 0.9589], ["O", 0.0523, 0.9348, 0.7837], ["O", 0.2343, 0.0137, 0.6861], ["B", 0.6894, 0.2014, 0.956], ["Ti", 0.6908, 0.1088, 0.8381], ["Ti", 0.5083, 0.848, 0.6697], ["O", 0.0441, 0.4482, 0.6869], ["B", 0.6451, 0.8349, 0.9354], ["O", 0.7439, 0.8591, 0.9139], ["Ti", 0.6683, 0.4856, 0.9441], ["Ti", 0.0388, 0.5664, 0.8914], ["N", 0.4788, 0.302, 0.6894], ["Ti", 0.0734, 0.5452, 0.783], ["O", 0.47, 0.3032, 0.8424], ["O", 0.9579, 0.7891, 0.7025], ["O", 0.9945, 0.1679, 0.7714], ["O", 0.9285, 0.7904, 0.9011], ["N", 0.8276, 0.2114, 0.9583]]}, "structure_after_r2scan": {"lattice_angstrom": [[9.567, 5.524, 0.0], [-9.567, 5.524, 0.0], [0.0, 0.0, 46.219]], "sites_fractional": [["Ga", 0.9954, 0.5007, 0.6047], ["Ga", 0.1591, 0.8294, 0.6066], ["Ga", 0.996, 0.9988, 0.6074], ["Ga", 0.1629, 0.3291, 0.608], ["Ga", 0.3293, 0.668, 0.6071], ["Ga", 0.3288, 0.1643, 0.604], ["Ga", 0.4988, 0.4992, 0.6056], ["Ga", 0.6598, 0.8304, 0.6073], ["Ga", 0.4938, 0.9979, 0.6079], ["Ga", 0.6661, 0.3352, 0.6067], ["Ga", 0.8284, 0.6662, 0.6063], ["Ga", 0.8342, 0.1709, 0.6109], ["N", 0.1643, 0.6657, 0.5921], ["N", 0.3282, 0.9961, 0.5929], ["N", 0.1613, 0.1647, 0.5925], ["N", 0.3299, 0.4992, 0.5946], ["N", 0.4948, 0.8336, 0.593], ["N", 0.4991, 0.3324, 0.5922], ["N", 0.6616, 0.6667, 0.5924], ["N", 0.8281, 0.0012, 0.5952], ["N", 0.6647, 0.1655, 0.5951], ["N", 0.8293, 0.5006, 0.5919], ["N", 0.9949, 0.8332, 0.5922], ["N", 0.9993, 0.3332, 0.5936], ["Ga", 0.1667, 0.6669, 0.5505], ["Ga", 0.3328, 0.9987, 0.5508], ["Ga", 0.1652, 0.1662, 0.5506], ["Ga", 0.3324, 0.4999, 0.5514], ["Ga", 0.4993, 0.8335, 0.551], ["Ga", 0.5008, 0.3335, 0.5504], ["Ga", 0.6664, 0.6671, 0.5506], ["Ga", 0.8326, 0.0007, 0.552], ["Ga", 0.6669, 0.1663, 0.5519], ["Ga", 0.8327, 0.5004, 0.5503], ["Ga", 0.9995, 0.8335, 0.5507], ["Ga", 0.9998, 0.3326, 0.5513], ["N", 0.0, 0.5, 0.537], ["N", 0.1667, 0.8333, 0.537], ["N", 0.0, 0.0, 0.537], ["N", 0.1667, 0.3333, 0.537], ["N", 0.3333, 0.6667, 0.537], ["N", 0.3333, 0.1667, 0.537], ["N", 0.5, 0.5, 0.537], ["N", 0.6667, 0.8333, 0.537], ["N", 0.5, 0.0, 0.537], ["N", 0.6667, 0.3333, 0.537], ["N", 0.8333, 0.6667, 0.537], ["N", 0.8333, 0.1667, 0.537], ["Ga", 0.0, 0.5, 0.4947], ["Ga", 0.1667, 0.8333, 0.4947], ["Ga", 0.0, 0.0, 0.4947], ["Ga", 0.1667, 0.3333, 0.4947], ["Ga", 0.3333, 0.6667, 0.4947], ["Ga", 0.3333, 0.1667, 0.4947], ["Ga", 0.5, 0.5, 0.4947], ["Ga", 0.6667, 0.8333, 0.4947], ["Ga", 0.5, 0.0, 0.4947], ["Ga", 0.6667, 0.3333, 0.4947], ["Ga", 0.8333, 0.6667, 0.4947], ["Ga", 0.8333, 0.1667, 0.4947], ["N", 0.1667, 0.6667, 0.4808], ["N", 0.3333, 1.0, 0.4808], ["N", 0.1667, 0.1667, 0.4808], ["N", 0.3333, 0.5, 0.4808], ["N", 0.5, 0.8333, 0.4808], ["N", 0.5, 0.3333, 0.4808], ["N", 0.6667, 0.6667, 0.4808], ["N", 0.8333, 1.0, 0.4808], ["N", 0.6667, 0.1667, 0.4808], ["N", 0.8333, 0.5, 0.4808], ["N", 0.0, 0.8333, 0.4808], ["N", 1.0, 0.3333, 0.4808], ["Ga", 0.1667, 0.6667, 0.4385], ["Ga", 0.3333, 1.0, 0.4385], ["Ga", 0.1667, 0.1667, 0.4385], ["Ga", 0.3333, 0.5, 0.4385], ["Ga", 0.5, 0.8333, 0.4385], ["Ga", 0.5, 0.3333, 0.4385], ["Ga", 0.6667, 0.6667, 0.4385], ["Ga", 0.8333, 1.0, 0.4385], ["Ga", 0.6667, 0.1667, 0.4385], ["Ga", 0.8333, 0.5, 0.4385], ["Ga", 0.0, 0.8333, 0.4385], ["Ga", 1.0, 0.3333, 0.4385], ["N", 0.0, 0.5, 0.4246], ["N", 0.1667, 0.8333, 0.4246], ["N", 0.0, 0.0, 0.4246], ["N", 0.1667, 0.3333, 0.4246], ["N", 0.3333, 0.6667, 0.4246], ["N", 0.3333, 0.1667, 0.4246], ["N", 0.5, 0.5, 0.4246], ["N", 0.6667, 0.8333, 0.4246], ["N", 0.5, 0.0, 0.4246], ["N", 0.6667, 0.3333, 0.4246], ["N", 0.8333, 0.6667, 0.4246], ["N", 0.8333, 0.1667, 0.4246], ["Ga", 0.0, 0.5, 0.3823], ["Ga", 0.1667, 0.8333, 0.3823], ["Ga", 0.0, 0.0, 0.3823], ["Ga", 0.1667, 0.3333, 0.3823], ["Ga", 0.3333, 0.6667, 0.3823], ["Ga", 0.3333, 0.1667, 0.3823], ["Ga", 0.5, 0.5, 0.3823], ["Ga", 0.6667, 0.8333, 0.3823], ["Ga", 0.5, 0.0, 0.3823], ["Ga", 0.6667, 0.3333, 0.3823], ["Ga", 0.8333, 0.6667, 0.3823], ["Ga", 0.8333, 0.1667, 0.3823], ["N", 0.1667, 0.6667, 0.3684], ["N", 0.3333, 1.0, 0.3684], ["N", 0.1667, 0.1667, 0.3684], ["N", 0.3333, 0.5, 0.3684], ["N", 0.5, 0.8333, 0.3684], ["N", 0.5, 0.3333, 0.3684], ["N", 0.6667, 0.6667, 0.3684], ["N", 0.8333, 1.0, 0.3684], ["N", 0.6667, 0.1667, 0.3684], ["N", 0.8333, 0.5, 0.3684], ["N", 0.0, 0.8333, 0.3684], ["N", 1.0, 0.3333, 0.3684], ["H", 0.3333, 1.0, 0.3464], ["H", 0.1667, 0.1667, 0.3464], ["H", 0.3333, 0.5, 0.3464], ["H", 0.5, 0.8333, 0.3464], ["H", 0.6667, 0.6667, 0.3464], ["H", 0.6667, 0.1667, 0.3464], ["H", 0.8333, 0.5, 0.3464], ["H", 0.0, 0.8333, 0.3464], ["H", 1.0, 0.3333, 0.3464], ["Ga", 0.9975, 0.4955, 0.0074], ["Ga", 0.184, 0.8277, 0.9969], ["Ga", 0.005, 0.9955, 0.9983], ["Ga", 0.1697, 0.3371, 0.999], ["Ga", 0.3317, 0.6842, 0.9968], ["Ga", 0.3376, 0.1687, 0.0068], ["Ga", 0.5045, 0.5045, 0.9993], ["Ga", 0.6722, 0.8341, 0.0008], ["Ga", 0.5077, 0.0039, 0.9978], ["Ga", 0.6678, 0.3298, 0.9999], ["Ga", 0.8391, 0.6676, 0.9991], ["Ga", 0.8355, 0.1674, 0.9985], ["N", 0.1625, 0.6597, 0.0162], ["N", 0.3392, 0.0024, 0.0136], ["N", 0.1686, 0.1677, 0.013], ["N", 0.3364, 0.5094, 0.0108], ["N", 0.5068, 0.8367, 0.0134], ["N", 0.5032, 0.3363, 0.0146], ["N", 0.672, 0.6678, 0.0144], ["N", 0.8415, 0.0027, 0.013], ["N", 0.6717, 0.1681, 0.0153], ["N", 0.8321, 0.4988, 0.0146], ["N", 0.0127, 0.832, 0.0124], ["N", 0.0023, 0.3309, 0.0147], ["Ga", 0.1676, 0.6672, 0.0574], ["Ga", 0.3343, 0.9984, 0.0562], ["Ga", 0.1649, 0.1663, 0.0562], ["Ga", 0.334, 0.5028, 0.0544], ["Ga", 0.5011, 0.8339, 0.0554], ["Ga", 0.5021, 0.3353, 0.0568], ["Ga", 0.6675, 0.6671, 0.056], ["Ga", 0.8343, 0.0007, 0.0554], ["Ga", 0.6672, 0.1664, 0.0562], ["Ga", 0.8318, 0.5002, 0.0568], ["Ga", 0.0022, 0.8327, 0.0548], ["Ga", 0.9995, 0.3312, 0.0568], ["N", 0.0, 0.5, 0.07], ["N", 0.1667, 0.8333, 0.07], ["N", 0.0, 0.0, 0.07], ["N", 0.1667, 0.3333, 0.07], ["N", 0.3333, 0.6667, 0.07], ["N", 0.3333, 0.1667, 0.07], ["N", 0.5, 0.5, 0.07], ["N", 0.6667, 0.8333, 0.07], ["N", 0.5, 0.0, 0.07], ["N", 0.6667, 0.3333, 0.07], ["N", 0.8333, 0.6667, 0.07], ["N", 0.8333, 0.1667, 0.07], ["Ga", 0.0, 0.5, 0.1124], ["Ga", 0.1667, 0.8333, 0.1124], ["Ga", 0.0, 0.0, 0.1124], ["Ga", 0.1667, 0.3333, 0.1124], ["Ga", 0.3333, 0.6667, 0.1124], ["Ga", 0.3333, 0.1667, 0.1124], ["Ga", 0.5, 0.5, 0.1124], ["Ga", 0.6667, 0.8333, 0.1124], ["Ga", 0.5, 0.0, 0.1124], ["Ga", 0.6667, 0.3333, 0.1124], ["Ga", 0.8333, 0.6667, 0.1124], ["Ga", 0.8333, 0.1667, 0.1124], ["N", 0.1667, 0.6667, 0.1262], ["N", 0.3333, 1.0, 0.1262], ["N", 0.1667, 0.1667, 0.1262], ["N", 0.3333, 0.5, 0.1262], ["N", 0.5, 0.8333, 0.1262], ["N", 0.5, 0.3333, 0.1262], ["N", 0.6667, 0.6667, 0.1262], ["N", 0.8333, 1.0, 0.1262], ["N", 0.6667, 0.1667, 0.1262], ["N", 0.8333, 0.5, 0.1262], ["N", 0.0, 0.8333, 0.1262], ["N", 1.0, 0.3333, 0.1262], ["Ga", 0.1667, 0.6667, 0.1686], ["Ga", 0.3333, 1.0, 0.1686], ["Ga", 0.1667, 0.1667, 0.1686], ["Ga", 0.3333, 0.5, 0.1686], ["Ga", 0.5, 0.8333, 0.1686], ["Ga", 0.5, 0.3333, 0.1686], ["Ga", 0.6667, 0.6667, 0.1686], ["Ga", 0.8333, 1.0, 0.1686], ["Ga", 0.6667, 0.1667, 0.1686], ["Ga", 0.8333, 0.5, 0.1686], ["Ga", 0.0, 0.8333, 0.1686], ["Ga", 1.0, 0.3333, 0.1686], ["N", 0.0, 0.5, 0.1824], ["N", 0.1667, 0.8333, 0.1824], ["N", 0.0, 0.0, 0.1824], ["N", 0.1667, 0.3333, 0.1824], ["N", 0.3333, 0.6667, 0.1824], ["N", 0.3333, 0.1667, 0.1824], ["N", 0.5, 0.5, 0.1824], ["N", 0.6667, 0.8333, 0.1824], ["N", 0.5, 0.0, 0.1824], ["N", 0.6667, 0.3333, 0.1824], ["N", 0.8333, 0.6667, 0.1824], ["N", 0.8333, 0.1667, 0.1824], ["Ga", 0.0, 0.5, 0.2248], ["Ga", 0.1667, 0.8333, 0.2248], ["Ga", 0.0, 0.0, 0.2248], ["Ga", 0.1667, 0.3333, 0.2248], ["Ga", 0.3333, 0.6667, 0.2248], ["Ga", 0.3333, 0.1667, 0.2248], ["Ga", 0.5, 0.5, 0.2248], ["Ga", 0.6667, 0.8333, 0.2248], ["Ga", 0.5, 0.0, 0.2248], ["Ga", 0.6667, 0.3333, 0.2248], ["Ga", 0.8333, 0.6667, 0.2248], ["Ga", 0.8333, 0.1667, 0.2248], ["N", 0.1667, 0.6667, 0.2386], ["N", 0.3333, 1.0, 0.2386], ["N", 0.1667, 0.1667, 0.2386], ["N", 0.3333, 0.5, 0.2386], ["N", 0.5, 0.8333, 0.2386], ["N", 0.5, 0.3333, 0.2386], ["N", 0.6667, 0.6667, 0.2386], ["N", 0.8333, 1.0, 0.2386], ["N", 0.6667, 0.1667, 0.2386], ["N", 0.8333, 0.5, 0.2386], ["N", 0.0, 0.8333, 0.2386], ["N", 1.0, 0.3333, 0.2386], ["H", 0.3333, 1.0, 0.2607], ["H", 0.1667, 0.1667, 0.2607], ["H", 0.3333, 0.5, 0.2607], ["H", 0.5, 0.8333, 0.2607], ["H", 0.6667, 0.6667, 0.2607], ["H", 0.6667, 0.1667, 0.2607], ["H", 0.8333, 0.5, 0.2607], ["H", 0.0, 0.8333, 0.2607], ["H", 1.0, 0.3333, 0.2607], ["O", 0.8493, 0.6222, 0.7651], ["O", 0.9604, 0.164, 0.7122], ["Ti", 0.5859, 0.7751, 0.8818], ["O", 0.2484, 0.8717, 0.8477], ["N", 0.8108, 0.6714, 0.647], ["Ti", 0.942, 0.035, 0.7401], ["Ti", 0.8312, 0.2394, 0.7361], ["O", 0.6898, 0.9331, 0.8595], ["N", 0.1201, 0.7944, 0.6466], ["O", 0.1019, 0.0187, 0.7369], ["Ti", 0.0559, 0.1663, 0.8683], ["N", 0.6506, 0.9684, 0.6945], ["O", 0.2375, 0.8737, 0.7465], ["N", 0.7323, 0.2296, 0.7032], ["Ti", 0.9954, 0.2782, 0.9363], ["Ti", 0.3812, 0.5731, 0.7773], ["B", 0.5862, 0.2978, 0.8303], ["Ti", 0.8402, 0.3597, 0.67], ["O", 0.7053, 0.8314, 0.9615], ["O", 0.336, 0.4404, 0.7519], ["O", 0.1686, 0.3022, 0.6482], ["O", 0.5239, 0.482, 0.961], ["O", 0.4929, 0.8911, 0.7531], ["O", 0.0014, 0.9613, 0.9591], ["O", 0.8735, 0.5051, 0.8733], ["O", 0.6169, 0.3685, 0.8038], ["Ti", 0.0237, 0.2612, 0.6754], ["N", 0.2117, 0.3271, 0.8524], ["Ti", 0.2777, 0.823, 0.8103], ["N", 0.149, 0.7398, 0.8958], ["O", 0.5344, 0.6804, 0.7555], ["N", 0.6247, 0.5901, 0.7029], ["Ti", 0.6274, 0.8582, 0.7292], ["N", 0.4431, 0.7227, 0.7063], ["Ti", 0.1451, 0.6571, 0.664], ["O", 0.9895, 0.979, 0.6472], ["Ti", 0.3624, 0.3284, 0.6673], ["O", 0.6699, 0.5057, 0.9055], ["O", 0.5037, 0.4732, 0.6458], ["Ti", 0.9771, 0.824, 0.6626], ["O", 0.6046, 0.8001, 0.6455], ["Ti", 0.7754, 0.6062, 0.7238], ["O", 0.3992, 0.4967, 0.814], ["Ti", 0.2755, 0.5402, 0.8418], ["Ti", 0.6775, 0.5191, 0.6674], ["Ti", 0.8743, 0.8151, 0.9389], ["N", 0.6664, 0.2144, 0.7611], ["O", 0.652, 0.4235, 0.7409], ["N", 0.2979, 0.7971, 0.9682], ["N", 0.678, 0.2503, 0.8416], ["O", 0.5417, 0.9757, 0.8142], ["Ti", 0.0816, 0.8588, 0.8713], ["N", 0.3892, 0.6852, 0.8673], ["O", 0.7883, 0.1161, 0.8013], ["Ti", 0.2385, 0.0602, 0.7743], ["Ti", 0.8753, 0.383, 0.8429], ["N", 0.516, 0.7937, 0.9241], ["O", 0.1867, 0.7317, 0.7014], ["O", 0.2394, 0.6183, 0.7561], ["O", 0.9963, 0.1808, 0.9036], ["Ti", 0.9818, 0.1947, 0.8092], ["O", 0.1015, 0.5104, 0.8565], ["O", 0.7812, 0.7828, 0.8031], ["O", 0.8071, 0.5091, 0.6941], ["O", 0.6945, 0.3625, 0.6468], ["Ti", 0.7886, 0.6287, 0.8792], ["Ti", 0.321, 0.814, 0.8782], ["B", 0.6239, 0.0806, 0.7], ["Ti", 0.1337, 0.8877, 0.7177], ["O", 0.3082, 0.6832, 0.6476], ["N", 0.9367, 0.7685, 0.8439], ["O", 0.3132, 0.4173, 0.6945], ["N", 0.8687, 0.2198, 0.6515], ["O", 0.334, 0.9959, 0.7942], ["N", 0.6721, 0.6876, 0.8625], ["Ti", 0.3178, 0.7691, 0.7322], ["Ti", 0.811, 0.8447, 0.8379], ["O", 0.2468, 0.1928, 0.7996], ["O", 0.1003, 0.3997, 0.8017], ["N", 0.0983, 0.7007, 0.7984], ["N", 0.8257, 0.651, 0.9584], ["N", 0.9051, 0.233, 0.8478], ["O", 0.3809, 0.1731, 0.7482], ["Ti", 0.7444, 0.4098, 0.7747], ["O", 0.9303, 0.4171, 0.7534], ["N", 0.6777, 0.3207, 0.9588], ["O", 0.1164, 0.0336, 0.8754], ["O", 0.3135, 0.6674, 0.809], ["Ti", 0.435, 0.8991, 0.9384], ["N", 0.483, 0.0515, 0.7054], ["Ti", 0.3954, 0.0842, 0.6734], ["O", 0.9883, 0.5123, 0.6445], ["Ti", 0.3422, 0.3177, 0.8275], ["O", 0.3348, 0.1708, 0.6434], ["O", 0.0289, 0.4481, 0.9226], ["O", 0.4712, 0.9841, 0.6485], ["Ti", 0.5305, 0.2309, 0.7268], ["O", 0.7533, 0.0439, 0.7488], ["O", 0.1325, 0.31, 0.9607], ["Ti", 0.9417, 0.7468, 0.7974], ["Ti", 0.6182, 0.0409, 0.7776], ["O", 0.9634, 0.0477, 0.8334], ["O", 0.4179, 0.9595, 0.9014], ["O", 0.8863, 0.453, 0.8055], ["Ti", 0.443, 0.5511, 0.7185], ["O", 0.7959, 0.8537, 0.7329], ["N", 0.5649, 0.0567, 0.9586], ["O", 0.0539, 0.9146, 0.7862], ["O", 0.2138, 0.9952, 0.6869], ["B", 0.6902, 0.1946, 0.9561], ["Ti", 0.7016, 0.0914, 0.8383], ["Ti", 0.5064, 0.8399, 0.6694], ["O", 0.0196, 0.4108, 0.689], ["B", 0.6448, 0.8193, 0.9349], ["O", 0.7373, 0.8256, 0.9134], ["Ti", 0.6668, 0.4752, 0.9441], ["Ti", 0.0439, 0.5507, 0.8912], ["N", 0.4695, 0.276, 0.69], ["Ti", 0.0671, 0.5259, 0.7829], ["O", 0.4727, 0.2833, 0.8448], ["O", 0.9537, 0.7752, 0.7032], ["O", 0.9968, 0.1426, 0.7725], ["O", 0.9305, 0.7729, 0.9013], ["N", 0.8284, 0.2055, 0.9583]]}, "definitions": "The barrier for holes is the channel's valence edge less the insulator's, and that for electrons is the insulator's conduction edge less the channel's. By our own rule, the glass's valence edge passes over one filled level for every 20 anions, which in oxides usually puts it 0.2 to 0.7 eV under the highest, and with nitrogen can put it further. Its conduction edge passes over up to as many empty levels that are spread over fewer than ten atoms.", "run_times": ["r²SCAN and HSE06 on the channel's crystal (4 atoms): 11 s on 16 vCPUs (Intel Xeon).", "melt, quench and vibrations of the glass with PET-MAD, 6 runs (108 atoms): 790 to 1,838 s each on 4 vCPUs (AMD EPYC, Intel Xeon).", "r²SCAN relaxation of the glass in the DFT code, 6 runs (108 atoms): 291 to 974 s each on 16 vCPUs (AMD EPYC, Intel Xeon).", "levels of the glass in the DFT code, once with HSE06 and twice with dielectric-dependent PBE0, 6 runs (108 atoms): 263 to 928 s each on 16 vCPUs (AMD EPYC, Intel Xeon).", "melt and quench of the insulator on the channel with PET-MAD, 10 runs (292 atoms): 612 to 6,033 s each on 16 vCPUs (AMD EPYC, Intel Xeon).", "r²SCAN relaxation of the stack in the DFT code, 10 runs (382 atoms): 418 to 1,935 s each on 16 vCPUs (AMD EPYC, Intel Xeon)."]}